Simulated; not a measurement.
{"formula": "CaIrO3", "space_group": "Cmcm", "property": "the elastic constants, and the bulk, shear and Young's moduli", "method": {"name": "small strains, starting from the crystal as relaxed in vdW-DF3-opt2", "program": "VASP 6.6.1", "run_in": "vdW-DF3-opt2", "as_run": ["VASP strained the relaxed crystal, in vdW-DF3-opt2."], "in_general": "The cell is strained slightly along each independent direction, its atoms are relaxed, and the elastic constants are read from the stresses, in the ground state's own method and magnetic order. The moduli are Hill's means for a dense polycrystal at 0 K. They say how a perfect crystal gives at first, and nothing of when it yields or breaks. Our DFT code, VASP or ABINIT gives the forces and stresses, and our own scripts fit the constants to them. Outside our DFT code they also relax the atoms, and they correct VASP's stress for its cutoff.", "caveats": ["The ground state's runs didn't search the filling of the open d or f shell, so a state of lower energy, perhaps with a gap, may have been missed."]}, "notes": ["VASP strained the relaxed crystal, in vdW-DF3-opt2."], "structure": {"cell": {"a": 3.183, "b": 9.73, "c": 7.285}, "sites": [["Ca", "4c", 0, 0.2482, 0.25], ["Ir", "4a", 0, 0, 0], ["O", "4c", 0, 0.9219, 0.25], ["O", "8f", 0, 0.3731, 0.5502]], "relaxed_in": "vdW-DF3-opt2", "starting_structure": "a measured one from the Crystallography Open Database"}, "values": {"bulk_modulus_in_GPa": 172, "shear_modulus_in_GPa": 76, "Young's_modulus_in_GPa": 199}, "notes_on_the_results": {"notes": ["Elastic constants in GPa (atoms relaxed under strains of about 2%, x along a and y in the plane of a and b): C₁₁ = 383, C₁₂ = 105, C₁₃ = 81.3, C₂₂ = 226, C₂₃ = 124, C₃₃ = 345, C₄₄ = 66.4, C₅₅ = 49.1, C₆₆ = 75.1.", "A polycrystal, by Hill's mean: bulk modulus 172 GPa, shear modulus 76.2 GPa, Young's modulus 199 GPa, Poisson's ratio 0.31."]}, "run_times": {"this_calculation": ["The learned potential PET-OMat, finite-difference Hessian to precondition DFT's relaxation, 7 runs (20 atoms): 9 to 12 s each on 4 vCPUs, summing to 71 s.", "VASP, vdW-DF3-opt2 relaxation in a fixed cell for the elastic constants, 7 runs (20 atoms, 1,296 k-points, spin-polarised): from 1.8 h to 3.8 h (both of those: 4 steps) on 32 vCPUs, summing to 19 h.", "Together these used 606 vCPU-hours."]}}